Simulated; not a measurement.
{"formula": "ErAgSi", "space_group": "P-62m", "property": "phonon-limited electrical resistivity", "method": {"name": "An attempt at harmonic phonons and their coupling to the electrons by linear response in r²SCAN, without spin–orbit coupling, and then at the Boltzmann equation, whose result our own script scales to the converged plasma energy", "program": "our DFT code"}, "notes": ["Our DFT code relaxed the crystal again in r²SCAN, where its volume is the same. Linear response gave its harmonic phonons and their coupling to the electrons, on a mesh that stands for a supercell 12 Å wide. The electrons' smearing of 0.4 eV, with which the phonons were calculated, can hide a weak charge-density wave. For the sums over the Fermi surface, the phonons and their coupling were interpolated onto a much denser mesh.", "The 4f moments of Er, which would scatter the carriers too, are left out.", "The remaining notes are on the crystal's structure and ground state.", "Er is calculated as trivalent, with its 4f electrons held in the core, so their moment and levels are left out. Its PAW file is pslibrary's, regenerated with an added f projector that was set by agreement with VASP."], "caution": "Some of these results are doubtful; see the notes after them.", "structure": {"cell": {"a": 6.975, "c": 4.144}, "sites": [["Er", "3f", 0.4179, 0, 0], ["Ag", "3g", 0.7489, 0, 0.5], ["Si", "1a", 0, 0, 0], ["Si", "2d", "1/3", "2/3", 0.5]], "relaxed_in": "r²SCAN", "starting_structure": "a calculated one from the Materials Project"}, "values": {"resistivity_300K_microohm_cm": null}, "ground_state": {"method": "r²SCAN", "program": "our DFT code", "energy_above_hull_meV_per_atom": 0, "magnetic_order_without_4f_moments": "none"}, "notes_on_the_results": {"notes": ["No value is given. It is a semimetal or a poor metal, with a plasma energy of 1.4 eV in r²SCAN, whose few carriers depend too much on the functional and the mesh.", "The run's numbers follow all the same. They may be far off.", "By the Boltzmann equation, phonons give a perfect crystal 72.5 μΩ cm at 300 K, as the inverse of its mean conductivity. It is 118 in the plane of a and b, and 41.0 along c.", "Carriers, in r²SCAN: a plasma energy of 1.44 eV, 0.13 states per eV per atom at the Fermi level, and a root mean square speed of 0.34 × 10⁶ m/s. The plasma energy is a root mean square over directions. It is 1.12 in the plane of a and b, and 1.93 along c.", "Scattering: λ = 0.13, and λ_tr = 0.14 with each collision counted by how much it turns the current. Half of λ_tr comes from phonons under 13.4 meV. The lifetime, by Drude's formula, is 32.4 fs.", "In μΩ cm, the resistivity is 1207 λ_tr over the square of the plasma energy in eV, times 0.95 for how fully 300 K excites the phonons, and times 0.96 for the rest: the current favours the states that scatter least, and the bands change within kT of the Fermi level. With only the temperature and the phonons' excitation changed, as in Ziman's formula, it rises by 0.369% per K at 300 K, and falls to 11.4 μΩ cm at 77 K, where that formula errs high. Half of the resistivity at 77 K comes from phonons under 12.1 meV.", "The mean free path, weighted by the current, is 12.6 nm. A square wire 8 nm wide along c, the best of three directions at right angles, would have 73.0 μΩ cm, if its walls scatter every electron diffusely. Wires in other directions may differ: in our two tests on cubic metals, they gave up to 7% more in NiAl, and about twice as much in ReO₃.", "By Drude's formula, the resistivity is scaled from the plasma energy on the Fermi surface's mesh to the converged one. The mean free path isn't scaled, and its change with the mesh isn't given. With an eighth of the points on the mesh for the Fermi surface, the resistivity comes out 1% lower, and the wire's differs by 1%. The full mesh's density of states is within 3% of the converged one. The phonons' own mesh wasn't refined. At q = (0, 0, 0.5) and q = (0.5, 0, 0.5) in the reciprocal axes of the cell that is given, where a distortion would double the primitive cell, the phonons are merely interpolated, so an instability there could be missed.", "The remaining notes are on the crystal's structure and ground state.", "Learned potentials relaxed some other structures of this formula and put them higher, and DFT didn't calculate them, so one may still be lower."], "on_the_method": {"known_error": "In our tests it gave 0.35 to 1.6 times the measured resistivities of 37 compounds, and typically 0.85 times, but no crystal in those tests has 4f moments. Those runs had passed the checks that this one failed."}}, "run_times": {"this_property": ["Our DFT code, r²SCAN single point, 2 runs (9 atoms): 9 s (96 k-points) and 11 s (588 k-points) on 4 vCPUs.", "Our DFT code, r²SCAN relaxation (9 atoms, 243 k-points, 4 steps): 12 s on 4 vCPUs (AMD EPYC).", "Our DFT code, r²SCAN DFPT electron–phonon coupling with its ground state, Boltzmann resistivity and Eliashberg equations (9 atoms, 324 k-points, 12-point q-mesh, 6,144-point fine k- and q-mesh): 18 min on 60 vCPUs (AMD EPYC).", "Together these used 18 vCPU-hours."]}}